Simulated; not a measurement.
{"formula": "Zr3NiIr2Zn2Ga", "space_group": "Amm2", "property": "orbital make-up of the electronic states", "method": {"name": "r²SCAN, with Löwdin's projections of the states", "program": "our DFT code", "known_error": "In our tests on 61 crystals, our DFT code and VASP agreed within 0.05 eV on a centre and 1 point on a share nine times in ten, but another choice of orbitals often changes a share by 10 to 60% of itself, and typically moves a centre by 0.1 eV, or by 0.3 for an early metal's d and 0.7 for a metal's p."}, "notes": ["Our DFT code projects the states on free atoms' orbitals, made orthogonal by Löwdin's method, and our own script averages over energy, so counts and shares are approximate.", "A shell's centre is the mean energy of the middle 80% of its filled states, over all its element's atoms, and its marks are the means around their 10% and 90% points. Its count includes its share of the bonds, so a formally empty shell has one too.", "In our tests against measurement (in arXiv:1505.05245 and arXiv:2007.11150), r²SCAN put the d states of Zn and Cd 1.6 to 3.2 eV too high.", "Energies are from the Fermi level, and states are counted down to −12 eV, or −17 for Zr 4d, Zn 3d, Ga 4s and Ga 4p. A shell may have gaps between its marks, so its centre is a mean and needn't be a level. Weight in a distant band can pull a mark far out, and the centre too.", "Densities of states are of both spins, and are converged to about 5%, except beside narrow peaks and in dips. Those at the Fermi level are averaged over about 0.1 eV, so beside a steep edge they take in its tail.", "The rest of the states lies in shells that aren't named, such as most elements' outer s, or in no orbital, as between the atoms. Most metals' empty p shells aren't projected on, so their neighbours' counts and shares take in part of that weight.", "These states are calculated without spin–orbit coupling, which would split Ir 5d."], "values": {"filled_shells": {"Zr 4d": {"electrons_per_atom": 3.2, "centre_eV": -2.61, "lower_mark_eV": -5.5, "upper_mark_eV": -0.3}, "Ni 3d": {"electrons_per_atom": 8.9, "centre_eV": -1.83, "lower_mark_eV": -2.9, "upper_mark_eV": -0.9}, "Ir 5d": {"electrons_per_atom": 8.0, "centre_eV": -3.16, "lower_mark_eV": -4.6, "upper_mark_eV": -1.6}, "Zn 3d": {"electrons_per_atom": 9.9, "centre_eV": -7.15, "lower_mark_eV": -7.3, "upper_mark_eV": -6.8}, "Ga 4s": {"electrons_per_atom": 1.2, "centre_eV": -6.92, "lower_mark_eV": -8.8, "upper_mark_eV": -2.4}, "Ga 4p": {"electrons_per_atom": 2.5, "centre_eV": -3.17, "lower_mark_eV": -6.3, "upper_mark_eV": -0.4}}, "states_at_the_fermi_level_per_eV_per_atom": 0.64, "mean_states_per_eV_per_atom_in_ranges_from_the_fermi_level": {"−1.5 to 0 eV": 0.63, "−0.3 to 0 eV": 0.69, "0 to 0.3 eV": 0.56, "0 to 1.5 eV": 0.44}, "shares_at_the_fermi_level_percent": {"Zr 4d": 46, "Ir 5d": 14, "Ga 4p": 9, "Ni 3d": 8, "Ga 4s": 1, "the rest": 22}, "states_at_the_fermi_level_per_eV_per_atom_of_its_element": {"Zr 4d": 0.88, "Ni 3d": 0.45, "Ir 5d": 0.41, "Zn 3d": 0.013, "Ga 4s": 0.042, "Ga 4p": 0.52}}, "structure": {"cell": {"a": 3.344, "b": 12.45, "c": 7.151}, "sites": [["Zr", "2a", 0, 0, 0], ["Zr", "4d", 0, 0.2006, 0.4042], ["Ni", "2a", 0, 0, 0.5987], ["Ir", "4e", 0.5, 0.1656, 0.1039], ["Zn", "4e", 0.5, 0.1272, 0.7299], ["Ga", "2b", 0.5, 0, 0.3524]], "relaxed_in": "r²SCAN", "starting_structure": "a calculated one from the Open Quantum Materials Database"}, "ground_state": {"method": "r²SCAN", "program": "our DFT code", "energy_above_hull_meV_per_atom": 51, "magnetic_order": "none"}, "notes_on_the_results": {"notes": ["Within 1.5 eV of the Fermi level the density of states, per eV and atom and averaged over about 0.1 eV, is highest (1.34) at the lower end of that range. Within 1.5 eV of the Fermi level it is lowest (0.23) at +0.75 eV."]}, "run_times": {"this_property": ["Our DFT code, r²SCAN single point with density of states (9 atoms, 396 k-points, 2,420-point k-mesh for the density of states): 54 s on 16 vCPUs (AMD EPYC)."]}}